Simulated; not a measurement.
{"formula": "Li3SbSe3", "space_group": "R3c", "property": "refractive index and optical absorption", "method": {"name": "r²SCAN by independent particles, moved to HSE06's gap, without excitons, local fields, phonons or spin–orbit coupling", "program": "dft", "known_error": "In our tests on 54 crystals with direct gaps over 1.2 eV, it missed the refractive index measured below the gap by 3% on average, while Abbe numbers were about a quarter too high, and absorption near the edge was often only half the measured."}, "notes": ["Local fields, which are strong in a molecule or a molecular ion, would lower the index most along its bonds, and can halve the birefringence. If p, d or f levels of Sb form a band edge, spin–orbit coupling mixes them, which can brighten a weak or forbidden transition, though not one that parity forbids.", "The onsets share the error of HSE06's gap. In our tests on 150 semiconductors to which it gave 1 to 4 eV, HSE06 missed the measured gap by 0.3 eV on average, and was up to about 1 eV too narrow in ionic ones.", "Coordinates of k are in the reciprocal axes of the conventional cell.", "The remaining notes are on the crystal's structure and ground state.", "The gap in r²SCAN is typically 20 to 30% too narrow, by our tests."], "caution": "The crystal's structure or ground state is in some doubt; see the notes after the results.", "values": {"refractive_index_at_long_wavelengths": 2.44, "electronic_permittivity": 5.94, "refractive_index_at_589_nm": 2.64, "refractive_index_at_589_nm_by_polarisation": {"across c": 2.74, "along c": 2.43}, "birefringence_at_long_wavelengths": 0.247, "birefringence_at_589_nm": 0.308, "abbe_number": 8.9, "onset_of_direct_absorption_at_1_per_μm_eV": 3.19, "onset_above_band_gap_eV": 0.37, "onset_of_direct_absorption_at_10_per_μm_eV": 3.33, "direct_absorption_at_589_nm_per_μm": 0, "efficiency_of_an_ideal_solar_cell_0.5_μm_thick_by_direct_absorption_percent": 2.7}, "structure": {"cell": {"a": 11.251, "c": 8.812}, "sites": [["Li", "18b", 0.0215, 0.3987, 0], ["Sb", "6a", 0, 0, 0.4504], ["Se", "18b", 0.0955, 0.5486, 0.2481]], "relaxed_in": "r²SCAN", "starting_structure": "a calculated one, made by putting other elements into a structure from the Materials Project or the Crystallography Open Database and relaxing it with the learned potential PET-OMat"}, "ground_state": {"method": "r²SCAN", "program": "dft", "energy_above_hull_meV_per_atom": 13, "magnetic_order": "none"}, "notes_on_the_results": {"notes": ["Every transition is moved up by 0.40 eV, which makes the least direct gap 2.91 eV, as in HSE06. The band gap in HSE06 is 2.81 eV, and without phonons nothing is absorbed between the two.", "The transition across r²SCAN's least direct gap, at the zone-boundary point k = (0.5, 0.5, 0), is forbidden or nearly so: its Kane energy 2|p|²/m is under 0.01 eV. The first transition at that point whose mean Kane energy is 1 eV or more lies 1.13 eV higher.", "The polarisations' onsets lie close together: their spread, from where one reaches 1 per μm to where all do, is 0.05 eV.", "Up to 10 eV, the mean ε₂, smoothed by 0.1 eV, has peaks of 14 at 4.4 eV and 6.8 at 7.2 eV.", "Sunlight (AM1.5G) offers 3.0 mA/cm² above the band gap of 2.81 eV, of which a film 500 nm thick on a mirror, with no reflection at its front, absorbs 1.2 by direct transitions. With only the radiative loss of a perfect absorber with that gap, a film's efficiency would be 2.7%.", "Spin–orbit coupling, which is left out, narrows the band gap by 0.09 eV, but hardly changes the least direct one.", "The remaining notes are on the crystal's structure and ground state.", "Another structure of this formula, one built by analogy with a form of Li₃SbS₃, in space group Pna2_1, lies 11 meV per atom below the crystal."]}, "run_times": {"this_property": ["HSE06 single point with band energies (14 atoms, 28 k-points, bands at 5 k-points): 41 s on 16 vCPUs (Intel Xeon).", "r²SCAN single point with independent-particle optics (14 atoms, 4×4×4 k-mesh, 132 bands, k·p interpolation between the k-points): 32 s on 4 vCPUs (AMD EPYC).", "r²SCAN single point with independent-particle optics (14 atoms, 4×4×4 k-mesh, 1 k-point for the optics, 28 empty bands): 12 s on 4 vCPUs (AMD EPYC).", "Together these used 14 vCPU-minutes."]}}